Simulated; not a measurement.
{"material": "amorphous Ge₅₀Pb₅₀ oxide", "nominal_atomic_percent": {"Ge": 20.0, "O": 60.0, "Pb": 20.0}, "how_its_cells_were_made": "The learned potential PET-MAD-S 1.6 cooled 6 melts of about 100 atoms (starting temperature 3500 to 3800 K) at 77 to 84 K/ps, with its pressure corrected to DFT's, to 45% of their starting temperature, and then to 300 K in a few ps. VASP, in r²SCAN+rVV10 without spin, then relaxed each glass's atoms and volume at 0 K. Springs kept the hot anions from pairing. So fast a quench leaves more disorder than a real glass has, and the composition may really crystallise or unmix.", "cells": 6, "density": {"method": "The volume that VASP's r²SCAN+rVV10 gave after the learned potential's quench.", "known_error": "It was 4% from the measured density (root mean square) in 45 oxide glasses and dense films.", "g_per_cm3": 6.56}, "thermal_conductivity": {"method": "Calculated by the harmonic theory of Allen and Feldman, in r²SCAN+rVV10 without spin, by our plane-wave PAW DFT code. That relaxed each cell's atoms again at its volume, to 0.003 eV/Å, and found its force constants by perturbation theory, at 500 eV and Γ. They were interpolated to 4×4×4 wavevectors, with the long-ranged forces of the Born charges. A mode's diffusivity sums its couplings to the others by the heat flux, and we gave that sum's delta function a Gaussian's standard deviation of 0.83 to 0.89 meV, which is four spacings of the lower half of the modes. The modes have Bose–Einstein statistics, and the structure is frozen at every temperature. Anharmonicity, the long free paths of sound waves, any electrons' heat and a film's interfaces are left out.", "known_error": "It usually reads low, and it failed its check on films. For about 55 bulk oxide glasses at room temperature, it gave a median 0.8 of the measured value, and 0.65 to 1.1 for eight in ten. About a quarter of those were measured as diffusivities, which we multiplied by our own heat capacities. For 19 oxide and nitride films the median was 0.8 too, but that range was 0.5 to 1.6, and it predicted the changes between one laboratory's films no better than assuming none. In–Zn and In–Ga–Zn oxides read 0.45 to 0.75, and no oxide of Hf or Zr could be checked. Other temperatures are nearly unchecked, and the cold values can be much lower still, as Si₃N₄'s was at 100 K.", "numerical_tests": "In tests on three to fourteen oxide cells each, other k-points, a higher cutoff or HSE06 moved the value at 300 K by under 2%. Twice the atoms moved Al₂O₃'s by 2%, and SiO₂'s by −1 ± 8%. VASP's force constants, with our own sum, agreed within 3% in two cells.", "cautions": ["Some of these results are doubtful; see the notes after them."], "at_300_k_w_per_m_k": 0.397, "its_standard_error_over_the_cells": 0.008, "by_cell_at_300_k_w_per_m_k": {"1": 0.386, "2": 0.386, "3": 0.396, "4": 0.376, "5": 0.425, "6": 0.416}, "thermal_diffusivity_at_300_k_mm2_per_s": 0.204, "by_temperature_w_per_m_k": {"100 K": 0.248, "150 K": 0.31, "200 K": 0.35, "250 K": 0.378, "300 K": 0.397, "400 K": 0.422, "500 K": 0.436, "600 K": 0.444}, "notes_on_the_results": {"cautions": ["In cell 3, some interpolated modes away from Γ are imaginary, and are left out."]}}, "minimum_thermal_conductivity": {"method": "Cahill and Pohl's formula, for comparison, with the speeds of sound from Voigt's averages of VASP's r²SCAN+rVV10 elastic constants. For those a learned potential proposed how the ions follow a strain.", "known_error": "For about 75 oxides and nitrides, the value at 300 K was a median 1.0 times the measured one, and 0.7 to 1.6 for eight in ten. Such cells' Young's moduli average about a fifth under the measured ones, so the speeds are probably a tenth low.", "longitudinal_and_transverse_speeds_km_per_s": [2.9, 1.56], "at_300_k_w_per_m_k": 0.5, "at_high_temperature_w_per_m_k": 0.52}, "thermodynamics": {"method": "Our harmonic sums over the same r²SCAN+rVV10 modes of our DFT code, at constant volume.", "known_error": "They weren't checked against measurements. They leave out anharmonicity, expansion, the glass transition and the configurational entropy.", "heat_capacity_j_per_g_k": {"100 K": 0.16, "150 K": 0.21, "200 K": 0.247, "250 K": 0.275, "300 K": 0.296, "400 K": 0.325, "500 K": 0.342, "600 K": 0.352}, "vibrational_entropy_at_300_k_j_per_k_and_mole_of_atoms": 26.3, "zero_point_energy_mev_per_atom": 61.7}, "vibrations": {"method": "Our sums over the same harmonic r²SCAN+rVV10 modes and Allen–Feldman diffusivities of our DFT code, with the cells pooled. A participation ratio is 1 where all atoms share a mode's energy equally.", "known_error": "They weren't checked against measurements. In four cells of various glasses, VASP's wavenumbers agreed within about 5 cm⁻¹ (root mean square). So small a cell describes the lowest band poorly, and overstates a localised mode's participation ratio.", "columns": ["per cent of the modes", "their mean diffusivity in mm²/s", "per cent of the conductivity at 300 K", "their mean participation ratio at Γ", "per cent of the infrared intensity at Γ, by the Born charges of every cell"], "by_wavenumber_per_cm": {"0 to 50": [7.8, 0.361, 17.5, 0.18, 0.5], "50 to 100": [14.6, 0.23, 20.9, 0.23, 2.3], "100 to 150": [9.5, 0.206, 11.9, 0.39, 4.2], "150 to 200": [8.6, 0.186, 9.4, 0.37, 3.6], "200 to 250": [7.7, 0.185, 8.1, 0.34, 3.4], "250 to 300": [7.4, 0.19, 7.7, 0.34, 7.2], "300 to 350": [7.1, 0.211, 7.7, 0.32, 10.4], "350 to 400": [5.7, 0.231, 6.3, 0.27, 8.2], "400 to 450": [3.8, 0.209, 3.6, 0.2, 4.7], "450 to 500": [2.7, 0.113, 1.3, 0.13, 3.8], "500 to 550": [2.8, 0.065, 0.7, 0.09, 3.7], "550 to 600": [2.4, 0.057, 0.5, 0.07, 4.0], "600 to 650": [1.1, 0.035, 0.1, 0.05, 2.5], "650 to 700": [2.7, 0.053, 0.4, 0.06, 7.9], "700 to 750": [5.0, 0.102, 1.3, 0.12, 15.4], "750 to 800": [5.3, 0.147, 1.7, 0.15, 10.3], "800 to 850": [3.4, 0.104, 0.7, 0.1, 4.7], "850 to 900": [1.8, 0.047, 0.1, 0.04, 2.1], "900 to 950": [0.6, 0.018, 0.0, 0.03, 0.8], "950 to 1000": [0.1, 0.009, 0.0, 0.01, 0.2]}}, "dielectric_response": {"method": "Perturbation theory in r²SCAN+rVV10 by our DFT code, on a shifted 2×2×2 mesh, with the ions' part from the harmonic modes at Γ. One soft mode can dominate that part in a cell, so these are medians over every cell.", "known_error": "These weren't themselves checked against measurements. In 356 oxide cells both constants were a median 2% above those of a method in VASP, whose static constant erred by about 25% against measured oxides. That one was 1.6 to 1.8 times too high for five of nine films with much La or Zr, and only 0.4 to 0.6 of the four highest measured constants, those of Nb₂O₅, SrTa₂O₆, LaLuO₃ and a bismuth borate.", "electronic_dielectric_constant": 3.95, "static_dielectric_constant": 16.5, "mean_born_charges_e": {"Ge": 3.42, "O": -2.11, "Pb": 2.92}}, "run_times": ["r²SCAN+rVV10 relaxation, perturbation theory with a field and Allen–Feldman sums in our DFT code, 6 runs (100 atoms): 590 to 932 s each on 16 vCPUs (AMD EPYC)."]}